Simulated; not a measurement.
{"formula": "V12MoAu3", "space_group": "Pmmm", "property": "Mössbauer parameters", "of": {"nucleus": "197Au"}, "method": {"name": "r²SCAN", "program": "dft", "known_error": "Those of linear gold(I) were 11 to 38% too small, and those of square-planar gold(III) up to 1.9 mm/s off, most of all where the measured one is near zero. These runs use the DFT code's usual PAW data, as the ground state did."}, "notes": ["The hyperfine field rests on the calculated magnetic order, leaves out its orbital and dipolar parts, which can be as large, and isn't given as a value. It has hardly been tested at this nucleus, and may be several times off.", "Spin–orbit coupling is left out, which can move the gradients at and beside Au. In our tests it moved some heavy elements' by next to nothing, and Bi's in Bi₂Se₃ by over half.", "The gradients are those of the magnetic state, whose order, uneven filling of the orbitals or slight distortion can give a site a gradient or an asymmetry that the structure's symmetry forbids.", "The line was fitted to shifts from −1.47 to +2.45 mm/s, so one outside that range may be further off.", "The remaining notes are on the crystal's structure and ground state.", "r²SCAN can give a metal moments that are too large, or that the real one lacks, and can choose the wrong order."], "caution": "The crystal's structure or ground state is in some doubt; see the notes after the results.", "structure": {"cell": {"a": 4.853, "b": 4.853, "c": 9.692}, "sites": [["V", "2m", 0, 0.2562, 0], ["V", "2n", 0, 0.2493, 0.5], ["V", "2s", 0.5, 0, 0.1238], ["V", "2s", 0.5, 0, 0.3751], ["V", "4x", 0.2547, 0.5, 0.2445], ["Mo", "1f", 0.5, 0.5, 0], ["Au", "1h", 0.5, 0.5, 0.5], ["Au", "2q", 0, 0, 0.2485]], "relaxed_in": "r²SCAN", "starting_structure": "a calculated one from the Alexandria database"}, "values": {"sites": {"Au1": {"isomer_shift_mm_per_s": null, "quadrupole_splitting_mm_per_s": 0.28, "Vzz_1e21_V_per_m2": 2.42, "asymmetry": 0.71, "Vzz_axis": "along a", "contact_hyperfine_field_T": null}, "Au2": {"isomer_shift_mm_per_s": null, "quadrupole_splitting_mm_per_s": -0.08, "Vzz_1e21_V_per_m2": -0.75, "asymmetry": 0.16, "Vzz_axis": "along a", "contact_hyperfine_field_T": null}}}, "ground_state": {"method": "r²SCAN", "program": "dft", "energy_above_hull_meV_per_atom": 22, "magnetic_order": "antiferromagnetic"}, "notes_on_the_results": {"notes": ["The parameters are for atoms at rest. Velocities are for the γ ray of 77.3 keV. The splitting has the sign of eQVzz, for the ground level's tabulated quadrupole moment Q of +547 mb (Stone, IAEA, INDC(NDS)-0833, 2021). A site's number counts its element's sites in the structure's order.", "At Au1 the isomer shift comes out as +6.17 mm/s.", "At Au1 the calculation gives a contact hyperfine field of zero.", "At Au2 the isomer shift comes out as +6.23 mm/s.", "At Au2 the calculation gives a contact hyperfine field of size 11.8 T.", "By Löwdin's projections in the DFT code, Au1's d orbitals hold 9.43 electrons, and dxy + dx²−y² − (dxz + dyz)/2 − dz² is 0.00, with z along the axis of Vzz; Au2's d orbitals hold 9.41 electrons, and dxy + dx²−y² − (dxz + dyz)/2 − dz² is 0.00, with z along the axis of Vzz. These counts move charge from anions to cations, so they compare only between sites with like neighbours, and to about 0.03 electron. A positive imbalance makes Vzz more positive, but uneven p orbitals, which aren't counted, often outweigh it.", "The isomer shift is against a source in Pt, from the density at the nucleus by a straight line that is fitted to the measured shifts of 12 sites. It misses those by nearly a fifth of their range, so the shift isn't given as a value.", "The remaining notes are on the crystal's structure and ground state.", "In its magnetic order, a distortion shifts atoms by up to 0.01 Å, which is averaged out in the structure that is given."]}, "run_times": {"this_property": ["r²SCAN single point with electric field gradients (16 atoms, 800 k-points, spin-polarised): 9.1 min on 16 vCPUs (Intel Xeon).", "r²SCAN single point with electric field gradients on a coarser k-mesh as a check (16 atoms, 384 k-points, spin-polarised): 4.7 min on 16 vCPUs (Intel Xeon).", "r²SCAN single point (16 atoms, 384 k-points, spin-polarised): 5.5 min on 16 vCPUs (AMD EPYC).", "Together these used 5.1 vCPU-hours."]}}